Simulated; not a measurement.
{"formula": "TlIn2NpI6", "space_group": "R3", "property": "relaxed structure and formation energy", "method": {"name": "r²SCAN+rVV10", "program": "dft", "known_error": "On compounds of Pa to Cm in our tests, with or without rVV10, it missed over 50 measured formation enthalpies by 0.07 to 0.08 eV per atom and 147 volumes by 2.2% on average. Its competing phases and elements may have used any of our builds."}, "notes": ["A learned potential took the relaxation's first steps, and DFT finished it. No distortion of lower symmetry was looked for, except any that an order of spins or orbitals brings, so the crystal may be unstable against one.", "The values with spin–orbit coupling rest on a further run, with no atom moved and the spins started along c. All the others leave it out. With Pa to Cm we haven't tested the coupling's effect on the formation energy against measurement, and it can differ much between functionals and between programs.", "In our tests the cohesive energies of Th to Cm missed by up to 1 eV per atom.", "Without spin–orbit coupling, which lowers free atoms of Tl, Pb, Bi and Po, the cohesive energy is too high.", "A label such as In1 counts that element's sites, in the structure's order.", "The formation energy is relative to hcp Tl, fcc In, α-Np and solid I₂.", "Our list of phases has no other structure of this formula, so none was compared.", "A partly filled 5f shell has several states in r²SCAN, and a calculation can end in one that is up to 0.1 eV per atom above the lowest, with another gap and another ranking of the magnetic orders.", "The moments on neptunium are the spins alone, without the orbital moment, which opposes the spin and is usually as large or larger. The real moments on neptunium, and their order, may be quite different, or they may vanish.", "Neptunium has no stable isotope, so this crystal is radioactive.", "r²SCAN+rVV10 can choose the wrong magnetic order, or give one to a crystal that really has none."], "caution": "Some of these results are doubtful; see the notes after them.", "structure": {"cell": {"a": 8.602, "c": 21.299}, "sites": [["Tl", "3a", 0, 0, 0], ["In", "3a", 0, 0, 0.2022], ["In", "3a", 0, 0, 0.7219], ["Np", "3a", 0, 0, 0.5156], ["I", "9b", -0.0111, 0.7121, 0.6087], ["I", "9b", 0.0606, 0.3432, 0.1025]], "relaxed_in": "r²SCAN+rVV10", "before_relaxation": {"source": "a calculated one from the Alexandria database", "space_group": "R3", "cell": {"a": 8.584, "c": 22.818}, "sites": [["Tl", "3a", 0, 0, 0], ["In", "3a", 0, 0, 0.1931], ["In", "3a", 0, 0, 0.7028], ["Np", "3a", 0, 0, 0.5086], ["I", "9b", 0.0019, 0.7163, 0.5952], ["I", "9b", 0.0529, 0.3475, 0.1002]]}}, "values": {"formation_energy_eV_per_atom": -0.855, "energy_above_hull_meV_per_atom": 69, "cohesive_energy_eV_per_atom": 2.98, "band_gap_eV": 1.78, "gap_is_direct": false, "least_direct_gap_eV": 1.8, "density_g_per_cm3": 5.23, "volume_Å3_per_atom": 45.5, "magnetic_order": "ferromagnetic", "kind_of_order_is_decided_in_this_method": false, "net_moment_μB_per_formula_unit": 4.0, "formation_energy_with_spin_orbit_eV_per_atom": -0.802, "band_gap_with_spin_orbit_eV": 1.74, "dimensions_of_bonding": 3, "is_polar": true, "nearest_neighbours_Å": {"Np–I": 3.1, "Tl–I": 3.41, "In–I": 3.42}, "neighbours": {"Tl": "6 I (3 at 3.41 and 3 at 3.50 Å) [TlI₆ octahedron, angles 80 to 108°]", "In1": "6 I (3 at 3.42 and 3 at 3.46 Å) [InI₆ octahedron, angles 76 to 101°]", "In2": "6 I (3 at 3.42 and 3 at 3.49 Å)", "Np": "6 I (3 at 3.10 and 3 at 3.14 Å) [NpI₆ octahedron, angles 84 to 97°]", "I1": "1 Np at 3.14 Å, 1 Tl at 3.41 Å and 2 In at 3.42 Å", "I2": "1 Np at 3.10 Å, 2 In at 3.46 and 3.49 Å and 1 Tl at 3.50 Å"}, "lowest_mixture_of_other_formulas": [{"formula": "InI", "space_group": "Cmcm", "share_of_atoms": 0.4, "formation_energy_eV_per_atom": -0.522, "structure_is_from": "the Materials Project"}, {"formula": "NpI3", "space_group": "Cmcm", "share_of_atoms": 0.4, "formation_energy_eV_per_atom": -1.425, "structure_is_from": "the Materials Project"}, {"formula": "TlI", "space_group": "Cmcm", "share_of_atoms": 0.2, "formation_energy_eV_per_atom": -0.724, "structure_is_from": "the Materials Project"}], "energy_above_that_mixture_meV_per_atom": 69}, "notes_on_the_results": {"notes": ["The hull is built from a list of measured and predicted phases of these elements, in the same method. Most of those were relaxed by a learned potential and then loosely by DFT, which in a few left the potential's cell as it was. Where a further search of such a phase's structure and magnetic order ended lower and lowers the hull, that result counts.", "The crystal's relaxation moved far from the starting structure.", "Through its 6 I, Tl shares a face with 1 In, edges with 3 In, and corners with 3 In and 6 Np. Through its 6 I, In1 shares a face with 1 Tl, edges with 3 Np, and corners with 3 Tl and 6 In (In–I–In 115 to 137°). Through its 6 I, In2 shares a face with 1 Np, edges with 3 Tl, and corners with 6 In (In–I–In 115 to 137°) and 3 Np. Through its 6 I, Np shares a face with 1 In, edges with 3 In, and corners with 6 Tl and 3 In.", "The magnetic order is undecided, since the lowest states are too close to rank with confidence. The spins lie 8.6 Å or more apart and hardly couple, so they would be paramagnetic at all but the lowest temperatures.", "The gap depends on the order: in r²SCAN+rVV10 and on the same k-points, another state, with opposed spins and no net moment, has a gap that is 0.08 eV wider.", "The band gap is indirect, from a point near k = (0, 0, 0.53) to the zone-boundary point k = (0, 0, 1.5). At their nearest, the two edges' k-points lie 0.29 Å⁻¹ apart. Both edges of the gap belong to the majority spin. The least direct gap within one spin lies at a point near k = (0, 0, 0.72). r²SCAN puts the filled 5f levels of neptunium too high and the empty ones too low, so the real gap may be much wider than r²SCAN's, as it was by 1.5 to 2 eV in our tests of three dioxides. Here k is in the reciprocal axes of the conventional cell."]}, "run_times": {"relaxation_and_ground_state": ["The learned potential PET-OMat, first guess at the structure, which DFT may not use (10 atoms): 9 s on 4 vCPUs (Intel Xeon).", "r²SCAN+rVV10 single point, 3 runs (10 atoms, spin-polarised): from 65 s (16 k-points, light settings) to 4.1 min (25 k-points) on 4 vCPUs (Intel Xeon), summing to 6.5 min.", "r²SCAN+rVV10 single point, 3 runs (20 atoms, spin-polarised, light settings): from 46 s (8 k-points) to 76 s (16 k-points) on 16 vCPUs (Intel Xeon), summing to 2.9 min.", "r²SCAN+rVV10 relaxation, 4 runs (spin-polarised): from 2.6 min (10 atoms, 108 k-points, 2 steps) to 12 min (20 atoms, 54 k-points, 2 steps) on 16 vCPUs (Intel Xeon), summing to 25 min.", "r²SCAN+rVV10 single point with band energies, 3 runs (10 atoms, spin-polarised): from 46 s (16 k-points, bands at 14 k-points) to 2.6 min (108 k-points, bands at 45 k-points) on 16 vCPUs (Intel Xeon), summing to 5.1 min.", "r²SCAN+rVV10+SOC single point with band energies (10 atoms, 16 k-points, bands at 14 k-points): 4.4 min on 16 vCPUs (Intel Xeon).", "Together these used 10 vCPU-hours."]}}